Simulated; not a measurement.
{"formula": "Cu2GaAlSe2S2", "space_group": "C2", "property": "elastic stiffness", "method": {"name": "r²SCAN, from the stresses under strains of about 1% with the atoms relaxed, at 0 K", "program": "dft", "known_error": "In our tests of r²SCAN on semiconductors and insulators without moments, the bulk modulus was typically 6% from the measured one (167 crystals), and the shear modulus 4%, mostly too high (57)."}, "notes": ["The constants are the independent ones, in Voigt's notation, with x along a and y in the plane of a and b.", "The first three moduli are a polycrystal's, as Hill's means of Reuss's and Voigt's bounds, and they give the sound speeds and the Debye temperature. The hydrostatic bulk modulus is a single crystal's, in the limit of zero pressure. The minimum conductivity is Cahill's estimate of what vibrations alone would carry in the same solid fully disordered, at high temperature, and isn't the crystal's.", "An elastically stable crystal can still have unstable vibrations.", "The remaining notes are on the crystal's structure and ground state.", "r²SCAN puts Cu's and Ag's filled d levels too high, so such a compound's gap is typically 0.6 to 1.1 eV too narrow, and can close."], "structure": {"cell": {"a": 7.705, "b": 10.788, "c": 5.462, "beta": 135.1}, "sites": [["Cu", "2a", 0, 0, 0], ["Cu", "2b", 0, 0.2795, 0.5], ["Ga", "2a", 0, 0.5131, 0], ["Al", "2b", 0, 0.7711, 0.5], ["Se", "4c", 0.2442, 0.1417, 0.9971], ["S", "4c", 0.249, 0.8897, 0.5072]], "relaxed_in": "r²SCAN", "starting_structure": "a calculated one from the Materials Project"}, "values": {"bulk_modulus_GPa": 78.4, "shear_modulus_GPa": 34.9, "young_modulus_GPa": 91.2, "poisson_ratio": 0.31, "elastically_stable": true, "elastic_constants_GPa": {"C11": 134, "C12": 64.9, "C13": 36.1, "C22": 109, "C23": 63.7, "C33": 133, "C44": 47.2, "C55": 21.6, "C66": 48.0, "C15": 0.6, "C25": -0.3, "C35": -0.1, "C46": -0.9}, "density_g_per_cm3": 4.62, "hydrostatic_bulk_modulus_GPa": 78.4, "bulk_modulus_bounds_GPa": [78.4, 78.4], "shear_modulus_bounds_GPa": [32.3, 37.5], "universal_anisotropy_index": 0.8, "bulk_over_shear_modulus": 2.25, "young_moduli_along_x_y_z_GPa": [95.3, 60.5, 96.0], "linear_compressibilities_along_x_y_z_per_TPa": [4.34, 4.0, 4.42], "longitudinal_sound_speed_km_per_s": 5.2, "transverse_sound_speed_km_per_s": 2.75, "mean_sound_speed_km_per_s": 3.07, "debye_temperature_K": 337, "minimum_lattice_thermal_conductivity_W_per_m_K": 0.81}, "ground_state": {"method": "r²SCAN", "program": "dft", "energy_above_hull_meV_per_atom": 30, "magnetic_order": "none"}, "run_times": {"this_property": ["r²SCAN relaxation in a fixed cell for the elastic constants, 9 runs (8 atoms, 128 k-points): from 15 s (3 steps) to 21 s (4 steps) on 16 vCPUs (AMD EPYC), summing to 2.9 min."]}}